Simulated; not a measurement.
{"material": "amorphous SiO₂/largely crystalline HfO₂ with an oxide layer of 75% Tl and 25% Sc", "family": "dipole layers between amorphous silica and largely crystalline hafnia", "design": {"dopant": "Sc", "codopant": "Tl", "share": 75}, "added_cations_1e14_per_cm2": {"Sc": 1.81, "Tl": 5.44}, "method": "Learned potentials made this structure. NEP89 quenched the two films, and PET-MAD relaxed them, and then, with every mass set to 25 u, melted the middle of the stack at 5000 K, held it at 3200 K for 4.5 ps, cooled it to 1400 K in 9 ps and then to 100 K, and relaxed it. r²SCAN at 500 eV (PAW, Γ point, dipole correction) then relaxed it for up to 12 steps, towards 0.12 eV/Å. Atoms tagged 0 stayed where the potentials put them, and those tagged 2 moved as one body. The undoped stacks' and crystalline oxides' values were calculated beforehand in the DFT code, with the same PAW files. A threshold shift is the vacuum step of a blank, which is the same stack with a layer of HfO₂, less this stack's.", "check_against_measurements": "This method missed its check: for six elements, differences between mean shifts were 0.32 V off, where 0.25 was allowed and predicting no change gives 0.44. That supports a large change's direction, and not its size. The other quantities are unchecked. Measured with Sc alone, in other stacks: −0.05 V for a whole film of its oxide, with fixed charge taken out (Adachi et al., ECS Transactions 11(4), 157, 2007). No measured shift was compared for Tl.", "limits": "There is no silicon channel, gate metal or fixed charge, and the layer was put at the interface by hand. The potentials have no explicit long-range electrostatics. PET-MAD's energies favour large dipoles more than r²SCAN's do, so it probably exaggerates differences between layers. The slab's free faces can set its gap. The melt's height is fixed by an assumed volume for each oxide, which the added thickness mostly repeats.", "note": "This is one small glass. Its step scatters from glass to glass by 0.6 to 1.2 V, depending on the layer, so only the mean of many is a prediction. A state's shares are as the DFT code divides it among the atoms, and another division would give other shares.", "zero_of_the_shifts": "The blank only adds HfO₂ to HfO₂, which should shift nothing, yet its vacuum step lies 0.26 ± 0.05 V from that of the stack with no layer, for an unknown cause. So the zero of these shifts is unsure by about that much, and those from the blank were mostly more negative than the measured ones.", "threshold_shift_of_all_cells_V": {"mean": -1.043, "standard_error": 0.072, "cells": 125, "mean_from_the_stack_with_no_layer": -0.776}, "r2SCAN": {"vacuum_step_hafnia_less_silica_eV": 1.26, "slab_gap_eV": 1.751, "highest_filled_state_shares": {"O": 0.55, "Si": 0.01, "Hf": 0.02, "Tl": 0.39, "Sc": 0.02}, "lowest_empty_state_shares": {"O": 0.38, "Si": 0.05, "Hf": 0.0, "Tl": 0.57, "Sc": 0.0}, "threshold_shift_V": -2.879, "largest_force_left_eV_per_angstrom": 0.179, "dopants": {"Sc": {"effective_coordination_number": 3.94, "oxygen_bond_angstrom": 1.972, "share_of_its_oxygens_on_Si": 0.75, "share_of_its_oxygens_on_Hf": 0.38}, "Tl": {"effective_coordination_number": 3.93, "oxygen_bond_angstrom": 2.672, "share_of_its_oxygens_on_Si": 0.61, "share_of_its_oxygens_on_Hf": 0.43}}, "Si_O_Si_bridges": 43, "oxygens_on_one_Si": 10, "O_O_bonds": 0}, "structure_from_the_learned_potentials": {"cell_angstrom": [10.5, 10.5, 29.0], "elements": "O O O O O O Si Si O Si Si O Si Si O O O Si O O O O O Si O Si O O O O O O Si O O Si Si Si O Si O O O O Si O O O Si O O Si Si Si O Si O O O Si O Si O O O Si O O O Si O O O Hf O Hf O O Hf O O O O O Hf Hf O O O O O O Hf O Hf O O O O Hf O O O O O O Hf Hf Hf Hf O O Hf O O O Hf Hf O O O Hf O O O Hf Hf Hf O Hf O O O Hf Hf O O Hf O O O O O Hf Tl Tl O O Tl O Sc O Tl Tl Sc O O Tl", "tags": "01001011010111000000111110000110010111011001010100001110001000111111111121122112221212221211211211112221111212112222212221212222212112111211211111111111111111", "positions_angstrom": [[6.141, 8.973, 7.512], [10.28, 3.943, 12.383], [9.391, 1.949, 9.272], [10.166, 5.298, 6.466], [0.822, 7.746, 10.105], [6.963, 2.756, 8.625], [8.319, 3.226, 9.404], [3.817, 9.456, 13.091], [1.742, 6.793, 5.694], [4.958, 8.807, 10.507], [8.683, 5.002, 7.072], [8.671, 0.279, 11.338], [8.942, 4.735, 11.902], [1.442, 10.426, 16.355], [5.403, 3.307, 6.667], [3.148, 7.397, 7.871], [1.824, 9.548, 8.195], [3.17, 6.574, 6.466], [3.683, 3.306, 8.645], [4.172, 9.455, 9.262], [6.256, 9.55, 11.111], [6.421, 1.467, 12.006], [9.418, 6.14, 11.211], [3.416, 3.626, 10.274], [5.396, 7.409, 9.894], [0.199, 6.823, 6.216], [8.494, 9.266, 6.788], [4.538, 7.1, 5.738], [6.724, 8.22, 5.217], [4.242, 2.541, 11.098], [2.249, 3.81, 13.296], [7.877, 6.436, 6.851], [0.592, 8.653, 8.782], [1.83, 3.634, 10.664], [10.077, 9.801, 9.266], [9.014, 0.385, 9.756], [0.262, 7.074, 11.493], [6.615, 8.763, 14.303], [7.638, 0.006, 9.026], [6.601, 5.955, 13.013], [0.378, 9.199, 15.966], [3.407, 5.007, 6.718], [8.854, 4.558, 8.646], [1.382, 5.978, 11.968], [5.357, 8.448, 6.155], [4.983, 7.828, 17.891], [4.016, 9.436, 6.497], [5.147, 5.126, 18.098], [8.147, 7.855, 6.006], [7.968, 3.675, 6.387], [6.979, 1.038, 6.679], [7.304, 10.127, 7.5], [4.897, 1.871, 12.426], [5.266, 5.856, 10.136], [7.056, 7.479, 13.394], [4.506, 4.257, 7.634], [0.11, 7.644, 7.618], [5.345, 5.358, 8.547], [5.461, 5.608, 14.071], [3.329, 9.028, 7.946], [9.567, 7.525, 5.238], [6.842, 2.643, 7.015], [8.163, 3.687, 10.921], [6.575, 3.495, 16.396], [3.922, 8.59, 11.728], [7.176, 0.053, 11.99], [3.885, 5.142, 10.59], [2.411, 9.151, 13.776], [6.251, 5.648, 11.426], [1.342, 4.354, 12.106], [10.461, 8.182, 12.625], [4.034, 0.52, 12.744], [10.326, 3.472, 23.781], [3.523, 9.095, 18.45], [1.631, 8.268, 18.268], [10.324, 10.162, 22.256], [5.074, 9.044, 21.968], [6.841, 5.185, 20.091], [5.125, 6.501, 19.616], [5.073, 6.322, 21.769], [5.075, 3.792, 21.959], [6.822, 3.473, 23.779], [5.283, 10.326, 18.145], [8.574, 9.047, 21.963], [5.23, 1.125, 19.706], [6.824, 4.911, 22.249], [10.326, 6.278, 23.721], [10.322, 1.029, 23.733], [6.805, 2.42, 19.721], [1.573, 9.042, 21.964], [10.322, 5.18, 20.09], [3.327, 5.15, 20.065], [1.573, 7.57, 23.353], [3.244, 0.112, 19.93], [3.283, 4.137, 18.231], [8.575, 3.797, 21.967], [8.488, 10.335, 18.082], [3.424, 7.69, 19.94], [8.658, 2.637, 18.085], [6.903, 8.952, 17.986], [5.082, 1.071, 21.772], [8.574, 6.325, 21.766], [3.321, 8.718, 23.783], [6.896, 10.396, 20.138], [0.879, 0.382, 17.824], [3.363, 3.974, 16.173], [6.927, 3.913, 18.328], [1.574, 2.323, 23.358], [8.578, 6.529, 19.641], [5.073, 7.571, 23.356], [10.353, 3.817, 16.336], [10.242, 2.42, 19.967], [10.326, 4.909, 22.25], [3.324, 6.276, 23.725], [1.578, 6.319, 21.767], [10.322, 8.72, 23.78], [3.324, 10.156, 22.255], [10.207, 9.078, 18.353], [6.823, 6.279, 23.724], [6.824, 8.72, 23.782], [8.575, 1.077, 21.772], [1.347, 1.256, 19.677], [1.576, 3.79, 21.963], [1.233, 0.93, 15.092], [3.325, 3.47, 23.78], [3.325, 4.908, 22.25], [8.573, 7.575, 23.351], [5.076, 2.325, 23.354], [3.326, 1.028, 23.724], [8.516, 1.23, 19.616], [1.57, 1.07, 21.775], [10.272, 7.703, 19.866], [6.844, 7.691, 19.615], [6.824, 10.162, 22.257], [10.355, 3.888, 18.449], [10.311, 10.36, 20.052], [8.697, 7.798, 17.874], [8.574, 2.324, 23.358], [4.987, 8.976, 14.132], [8.578, 5.155, 18.127], [6.828, 1.03, 23.732], [1.525, 5.386, 18.11], [4.384, 2.538, 18.648], [1.583, 6.655, 19.674], [1.144, 2.548, 7.74], [3.387, 7.084, 15.591], [7.376, 10.001, 13.51], [7.974, 5.04, 13.173], [9.238, 6.2, 15.76], [4.971, 2.766, 13.72], [0.546, 9.487, 13.95], [1.708, 2.827, 18.476], [4.944, 0.911, 15.9], [1.5, 3.238, 15.198], [5.12, 4.022, 15.179], [6.912, 8.797, 15.879], [2.968, 9.953, 16.618], [8.551, 2.019, 15.673]]}, "structure_after_r2SCAN": {"cell_angstrom": [10.5, 10.5, 29.0], "elements": "O O O O O O Si Si O Si Si O Si Si O O O Si O O O O O Si O Si O O O O O O Si O O Si Si Si O Si O O O O Si O O O Si O O Si Si Si O Si O O O Si O Si O O O Si O O O Si O O O Hf O Hf O O Hf O O O O O Hf Hf O O O O O O Hf O Hf O O O O Hf O O O O O O Hf Hf Hf Hf O O Hf O O O Hf Hf O O O Hf O O O Hf Hf Hf O Hf O O O Hf Hf O O Hf O O O O O Hf Tl Tl O O Tl O Sc O Tl Tl Sc O O Tl", "tags": "01001011010111000000111110000110010111011001010100001110001000111111111121122112221212221211211211112221111212112222212221212222212112111211211111111111111111", "positions_angstrom": [[6.141, 8.973, 7.512], [10.323, 3.905, 12.294], [9.391, 1.949, 9.272], [10.166, 5.298, 6.466], [0.827, 7.695, 10.034], [6.963, 2.756, 8.625], [8.319, 3.211, 9.406], [3.789, 9.25, 13.117], [1.742, 6.793, 5.694], [4.974, 8.758, 10.491], [8.683, 5.002, 7.072], [8.629, 0.3, 11.329], [8.973, 4.67, 11.85], [1.447, 9.874, 16.299], [5.403, 3.307, 6.667], [3.148, 7.397, 7.871], [1.824, 9.548, 8.195], [3.17, 6.574, 6.466], [3.683, 3.306, 8.645], [4.172, 9.455, 9.262], [6.321, 9.44, 11.036], [6.293, 1.338, 11.923], [9.396, 6.026, 11.045], [3.411, 3.564, 10.305], [5.351, 7.37, 9.82], [0.199, 6.823, 6.216], [8.494, 9.266, 6.788], [4.538, 7.1, 5.738], [6.724, 8.22, 5.217], [4.088, 2.364, 11.091], [2.383, 3.986, 13.159], [7.877, 6.436, 6.851], [0.592, 8.653, 8.782], [1.805, 3.672, 10.547], [10.077, 9.801, 9.266], [9.013, 0.384, 9.774], [0.173, 7.022, 11.378], [6.626, 8.643, 14.251], [7.638, 0.006, 9.026], [6.658, 5.898, 12.947], [0.506, 8.488, 16.128], [3.407, 5.007, 6.718], [8.854, 4.558, 8.646], [1.329, 6.008, 11.883], [5.357, 8.448, 6.155], [5.199, 7.399, 17.8], [4.016, 9.436, 6.497], [5.391, 4.72, 18.072], [8.147, 7.855, 6.006], [7.968, 3.675, 6.387], [6.979, 1.038, 6.679], [7.304, 10.127, 7.5], [4.784, 1.71, 12.43], [5.288, 5.826, 10.14], [7.081, 7.427, 13.264], [4.506, 4.257, 7.634], [0.11, 7.644, 7.618], [5.345, 5.358, 8.547], [5.529, 5.483, 13.963], [3.329, 9.028, 7.946], [9.567, 7.525, 5.238], [6.842, 2.643, 7.015], [8.141, 3.612, 10.92], [6.836, 3.243, 16.251], [3.966, 8.478, 11.695], [7.146, -0.016, 11.973], [3.97, 5.039, 10.632], [2.396, 8.756, 13.681], [6.348, 5.637, 11.338], [1.375, 4.388, 12.052], [10.243, 8.13, 12.424], [3.942, 0.346, 12.774], [10.505, 2.999, 23.662], [3.707, 8.645, 18.28], [1.812, 7.866, 18.27], [10.503, 9.69, 22.137], [5.254, 8.572, 21.85], [7.05, 4.71, 20.011], [5.325, 6.092, 19.522], [5.253, 5.85, 21.65], [5.254, 3.32, 21.84], [7.001, 3.0, 23.66], [5.454, 9.912, 18.008], [8.753, 8.575, 21.844], [5.411, 0.693, 19.567], [7.003, 4.438, 22.131], [10.506, 5.806, 23.602], [10.501, 0.556, 23.614], [7.004, 1.95, 19.65], [1.752, 8.57, 21.845], [10.519, 4.706, 19.984], [3.521, 4.701, 19.967], [1.752, 7.098, 23.234], [3.434, -0.309, 19.788], [3.505, 3.74, 18.11], [8.754, 3.325, 21.848], [8.647, 9.859, 18.001], [3.631, 7.266, 19.827], [8.822, 2.157, 17.969], [7.06, 8.506, 17.894], [5.261, 0.599, 21.653], [8.753, 5.852, 21.648], [3.5, 8.246, 23.664], [7.034, 9.935, 20.02], [0.908, -0.031, 17.718], [3.686, 4.008, 16.13], [7.091, 3.444, 18.232], [1.753, 1.851, 23.239], [8.747, 6.043, 19.529], [5.253, 7.099, 23.237], [10.603, 3.448, 16.289], [10.427, 1.932, 19.829], [10.505, 4.436, 22.131], [3.504, 5.803, 23.606], [1.758, 5.847, 21.648], [10.502, 8.247, 23.661], [3.503, 9.684, 22.136], [10.332, 8.576, 18.253], [7.002, 5.806, 23.605], [7.004, 8.248, 23.663], [8.754, 0.604, 21.653], [1.514, 0.773, 19.546], [1.755, 3.318, 21.844], [0.89, 0.1, 14.961], [3.504, 2.997, 23.661], [3.504, 4.436, 22.131], [8.752, 7.102, 23.233], [5.255, 1.852, 23.235], [3.506, 0.555, 23.605], [8.707, 0.768, 19.488], [1.749, 0.598, 21.656], [10.425, 7.213, 19.768], [7.034, 7.243, 19.563], [7.004, 9.69, 22.138], [10.558, 3.415, 18.29], [10.48, 9.877, 19.97], [8.809, 7.312, 17.778], [8.754, 1.852, 23.24], [5.008, 8.84, 14.113], [8.755, 4.678, 18.038], [7.008, 0.557, 23.613], [1.743, 4.99, 18.006], [4.739, 2.142, 18.379], [1.772, 6.22, 19.569], [1.115, 2.85, 7.957], [2.598, 5.949, 15.115], [7.329, 9.931, 13.478], [8.027, 4.986, 13.116], [9.474, 5.516, 15.69], [4.924, 2.633, 13.69], [0.522, 8.843, 14.078], [1.994, 2.378, 18.45], [4.998, 0.744, 15.927], [2.009, 2.408, 14.974], [5.372, 3.892, 15.121], [7.032, 8.576, 15.788], [3.024, 9.598, 16.536], [8.889, 1.787, 15.47]]}, "run_times": ["melt and quench of 2 cells with the learned potential PET-MAD, 64 runs (158 atoms): 2,250 to 5,019 s each on 4 vCPUs (AMD EPYC, Intel Xeon).", "r²SCAN relaxation, 125 runs (158 atoms): 89 to 966 s each on 16 vCPUs (AMD EPYC, Intel Xeon).", "HSE06 single point, 4 runs (158 atoms): 521 to 695 s each on 16 vCPUs (AMD EPYC, Intel Xeon)."]}